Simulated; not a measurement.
{"formula": "Tl2PbUSe4", "space_group": "P2/m", "property": "magnetic ground state among collinear orders", "method": {"name": "r²SCAN+rVV10", "program": "dft", "known_error": "On compounds of Ce, Yb and the actinides in our tests, it told rightly whether a magnet has a net moment or is an antiferromagnet in 29 of 41, and gave moments to 30 of 43 that have no magnetic order. Its competing phases and elements may have used any of our builds. Put on one zero, their energies agreed within 0.13 meV per atom in nine of ten, but about one magnetic run in fifty ended in another state."}, "notes": ["The moments are spins alone, and a site's is that within a sphere whose radius is about 0.4 of its atom's shortest bond.", "A label such as Se1 counts that element's sites, in the structure's order.", "A partly filled 5f shell has several states in r²SCAN, and a calculation can end in one that is up to 0.1 eV per atom above the lowest, with another gap and another ranking of the magnetic orders.", "The moments on uranium are the spins alone, without the orbital moment, which opposes the spin and is usually as large or larger. The real moments on uranium, and their order, may be quite different, or they may vanish.", "r²SCAN puts the filled 5f levels of uranium too high and the empty ones too low, so the real gap may be much wider than r²SCAN's. The ground state leaves out spin–orbit coupling, which may narrow or close its gap."], "caution": "Some of these results are doubtful; see the notes after them.", "structure": {"cell": {"a": 7.447, "b": 4.288, "c": 7.924, "beta": 107.75}, "sites": [["Tl", "1a", 0, 0, 0], ["Tl", "1e", 0.5, 0.5, 0], ["Pb", "1f", 0, 0.5, 0.5], ["U", "1g", 0.5, 0, 0.5], ["Se", "2m", 0.2628, 0, 0.714], ["Se", "2n", 0.28, 0.5, 0.29]], "relaxed_in": "r²SCAN+rVV10", "starting_structure": "a calculated one from the Alexandria database"}, "values": {"magnetic_order": "ferromagnetic", "kind_of_order_is_decided_in_this_method": false, "net_moment_μB_per_formula_unit": 2.0, "magnetisation_T": 0.097, "site_moments_μB": {"U": 2.01, "Se1": -0.06, "Se2": -0.04}, "list_of_orders": [{"order": "spins opposed in all of the U–U pairs at 4.29 Å, all at 7.45 Å and all at 7.92 Å", "energy_meV_per_magnetic_atom": -28}, {"order": "spins opposed in all of the U–U pairs at 4.29 Å, none at 7.45 Å and none at 7.92 Å", "energy_meV_per_magnetic_atom": -28}, {"order": "spins opposed in all of the U–U pairs at 4.29 Å, all at 7.45 Å and none at 7.92 Å", "energy_meV_per_magnetic_atom": -22}, {"order": "spins opposed in all of the U–U pairs at 4.29 Å, none at 7.45 Å and all at 7.92 Å", "energy_meV_per_magnetic_atom": -22}, {"order": "parallel spins", "energy_meV_per_magnetic_atom": 0}]}, "ground_state": {"method": "r²SCAN+rVV10", "program": "dft", "energy_above_hull_meV_per_atom": 0}, "notes_on_the_results": {"notes": ["By their coarse meshes of k-points, the list's energies can be several meV off.", "The magnetic order is undecided, since the states that were compared may fill their orbitals differently. The values are for the one that ends lowest.", "This is the lowest state found from nine collinear starts. The list's distances and energies, per U, are from rougher runs with fewer k-points, on the structure relaxed from parallel spins. With the two compared states relaxed and with the full k-points, the best other state lies 9.3 meV per U higher. The list leaves out further states, from −0.2 up.", "The rougher runs and the final ones disagree by far more than their k-points explain, so they probably reached different fillings of the orbitals. So the differences from parallel spins in the list aren't couplings of the spins, and the order is in doubt.", "Its bands and formation energy have no values with spin–orbit coupling, since the further runs for that didn't find the crystal's gap again, even without the coupling.", "The sizes of their spin moments in μB with the coupling, and in brackets without it, are: U 1.89 (2.04), net 1.90 (2.00) per formula unit."]}}